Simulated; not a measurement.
{"formula": "ZrFe4Rh", "space_group": "F-43m", "property": "Bader charges", "method": {"name": "r²SCAN, with Bader's analysis of the density", "program": "our DFT code", "known_error": "In our tests on over 100 crystals, our DFT code's and VASP's mean charges of an element differed by 0.01 e in the median, and by about 0.3 e at most, in perchlorates, where our DFT code's match a calculation with all the electrons."}, "notes": ["A Bader charge is not an oxidation state: in a salt it's usually smaller, and in an alloy it also counts how the atoms share the space.", "Our own script averages the atoms' charges, and gives any maximum of the density on a bond between two like atoms of a non-metal or metalloid to those atoms.", "Electrons between the atoms, as in an electride, count as an atom's unless the density has a maximum there.", "The remaining notes are on the crystal's structure and ground state.", "r²SCAN puts the magnetic metals Cr, Fe and Co too low in energy beside many of their compounds, so one that has been made can seem unstable, most of all where that element is among its competing phases.", "r²SCAN can give a metal moments that are too large, or that the real one lacks, and can choose the wrong order."], "caution": "The crystal's structure or ground state is in some doubt; see the notes after the results.", "structure": {"cell": {"a": 6.908}, "sites": [["Zr", "4a", 0, 0, 0], ["Fe", "16e", 0.6245, 0.6245, 0.6245], ["Rh", "4c", 0.25, 0.25, 0.25]], "relaxed_in": "r²SCAN", "starting_structure": "a calculated one from the Alexandria database"}, "values": {"mean_charges_e": {"Zr": 1.6, "Fe": -0.18, "Rh": -0.87}, "mean_basin_volumes_Å3": {"Zr": 13.1, "Fe": 12.6, "Rh": 18.9}}, "ground_state": {"method": "r²SCAN", "program": "our DFT code", "energy_above_hull_meV_per_atom": 95, "magnetic_order": "ferromagnetic"}, "notes_on_the_results": {"notes": ["The remaining notes are on the crystal's structure and ground state.", "The ground state leaves out spin–orbit coupling, which is strong on Rh, and can change or remove the moments, and with them the order and any gap."]}, "run_times": {"this_property": ["Our DFT code, r²SCAN single point with Bader charges (6 atoms, 10×10×10 k-mesh, spin-polarised): 37 s on 4 vCPUs (AMD EPYC)."]}}